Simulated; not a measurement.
{"formula": "Ti2IrPd", "space_group": "P4/mmm", "property": "plasma frequency and Fermi velocity", "method": {"name": "r²SCAN", "program": "The DFT code and BoltzTraP2 26.3.1", "known_error": "In our tests on 28 metals, its plasma frequencies missed the measured ones by 13% in the median and were mostly too high, most of all in the magnets Fe and FeSn, at 1.7 and 2.6 times the measured."}, "notes": ["BoltzTraP2 interpolated the bands from 765 irreducible k-points. The sums over the Fermi surface are at 300 K, without spin–orbit coupling. The plasma frequency is Drude's, unscreened. All electrons are taken to have one mean free path λ, which isn't calculated. Correlations that make electrons heavier are left out.", "These are the figures of the magnetic order that is given, and can change much with that order."], "caution": "The crystal's structure or ground state is in some doubt; see the notes after the results.", "structure": {"cell": {"a": 2.874, "c": 7.363}, "sites": [["Ti", "2g", 0, 0, 0.2379], ["Ir", "1c", 0.5, 0.5, 0], ["Pd", "1d", 0.5, 0.5, 0.5]], "relaxed_in": "r²SCAN", "starting_structure": "a calculated one from the Alexandria database"}, "values": {"plasma_frequency_eV": 4.25, "rms_fermi_velocity_1e5_m_per_s": 3.88, "resistivity_times_mean_free_path_1e-16_ohm_m2": 11.6, "lowest_plasma_frequency_eV": 2.35, "highest_plasma_frequency_eV": 4.93, "resistivity_times_mean_free_path_along_best_axis_1e-16_ohm_m2": 8.78, "resistivity_times_mean_free_path_along_worst_axis_1e-16_ohm_m2": 33.6}, "ground_state": {"method": "r²SCAN", "program": "dft", "energy_above_hull_meV_per_atom": 17, "magnetic_order": "antiferromagnetic"}, "notes_on_the_results": {"notes": ["The plasma frequency is 4.93 eV in the ab plane and 2.35 along c, with a root mean square of 4.25. On their own k-mesh, these sums have 0.70 states per eV and atom at the Fermi level.", "The resistivity times λ is 8.78 × 10⁻¹⁶ Ω m² in the ab plane and 33.6 along c, with a harmonic mean of 11.6.", "The remaining notes are on the crystal's structure and ground state.", "DFT often gives a metal weak moments that the real one lacks, so this one's may not be real."]}, "run_times": {"this_property": ["r²SCAN single point with band energies, 5 runs (4 atoms, 3,468 k-points, spin-polarised): from 16 s (bands at 126 k-points) to 22 s (bands at 315 k-points) on 16 vCPUs (AMD EPYC), summing to 96 s.", "BoltzTraP2, band interpolation and Boltzmann transport, 3 runs (4 atoms): from 10 s (14 bands, 126 irreducible k-points) to 15 s (12 bands, 765 irreducible k-points) on 4 vCPUs (AMD EPYC), summing to 35 s.", "Together these used 28 vCPU-minutes."]}}